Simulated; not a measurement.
{"formula": "Y3CoC4", "space_group": "P-1", "property": "Bader charges", "method": {"name": "r²SCAN, with Bader's analysis of the density", "program": "our DFT code", "known_error": "In our tests on over 100 crystals, our DFT code's and VASP's mean charges of an element differed by 0.01 e in the median, and by about 0.3 e at most, in perchlorates, where our DFT code's match a calculation with all the electrons."}, "notes": ["Sites are numbered by element in the order of the structure's list, and are given only where an element's atoms differ by 0.05 e or more.", "A Bader charge is not an oxidation state: in a salt it's usually smaller, and in an alloy it also counts how the atoms share the space.", "Our own script averages the atoms' charges, and gives any maximum of the density on a bond between two like atoms of a non-metal or metalloid to those atoms.", "Electrons between the atoms, as in an electride, count as an atom's unless the density has a maximum there.", "The remaining notes are on the crystal's structure and ground state.", "The crystal's structure is within 0.1 Å of space group C2/m.", "r²SCAN puts the magnetic metals Cr, Fe and Co too low in energy beside many of their compounds, so one that has been made can seem unstable, most of all where that element is among its competing phases."], "values": {"mean_charges_e": {"Y": 1.7, "Co": -0.39, "C": -1.18}, "charges_of_unlike_sites_e": {"Y1": 1.65, "Y2": 1.73, "C1": -1.21, "C2": -1.15}, "mean_basin_volumes_Å3": {"Y": 14.9, "Co": 15.8, "C": 13.8}}, "structure": {"cell": {"a": 3.576, "b": 4.063, "c": 8.242, "alpha": 98.77, "beta": 102.33, "gamma": 90.09}, "sites": [["Y", "1a", 0, 0, 0], ["Y", "2i", 0.1783, 0.7092, 0.3555], ["Co", "1e", 0.5, 0.5, 0], ["C", "2i", 0.3276, 0.7804, 0.6575], ["C", "2i", 0.4034, 0.6664, 0.8068]], "relaxed_in": "r²SCAN", "starting_structure": "a calculated one from the Alexandria database"}, "ground_state": {"method": "r²SCAN", "program": "our DFT code", "energy_above_hull_meV_per_atom": 93, "magnetic_order": "none"}, "run_times": {"this_property": ["Our DFT code, r²SCAN single point with Bader charges (8 atoms, 770 k-points): 19 s on 16 vCPUs (AMD EPYC)."]}}